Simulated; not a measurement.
{"kind": "the pinning of a ferroelectric domain wall by a point defect", "material": "PbTiO₃", "phase": "the tetragonal perovskite (P4mm), whose non-polar parent is cubic", "condition": "a bulk crystal with a and b held at SrTiO₃'s measured lattice constant (doi:10.1007/s002690000103) and c relaxed, as in an epitaxial film", "wall": "180° wall on (100)", "defect": "a vacancy of O, with a charge of +2", "site": "at (0.5, 0.5, 0) of the non-polar parent's cell", "method": "Plane-wave PAW DFT at 0 K, with no applied field and no zero-point energy, in our DFT code, whose builds are named with the runs below. The main method is r²SCAN+rVV10, on whose forces the structures were relaxed. The periodic cell has 405 sites and two walls, and is 35 Å long. Its vectors are held at the clean cell's, midway through a step. The defect repeats every 11.7 Å along the wall, one to 145 Å², and every energy is for that area. A uniform background balances its charge, with no correction. Its images make a charged sheet, whose field can attract a wall that is more polarisable than a domain. One wall was put at 4 places, 3.9 Å apart. At each, the defect began on its own site, wherever the switching had carried that, and its diffusion wasn't searched. Deep in a domain the defect lies 9.7 Å or more from either wall. Each time DFT relaxed it, the learned potential PET-MAD then relaxed 11 shaken copies, and DFT tried the lowest other forms that it found, and those from the wall's other places, if any. A wall's stated distance leaves out any slide or lean of under a fifth of a step. At its lowest place, the host's moves and any empty site count from a clean cell whose wall lies only about there, which can shift them by 0.1 Å or more. A climbing elastic band joins each place to the next. It began on the clean wall's path, and on another too where PET-MAD found a lower one from other orders of the moving rows. The wall was held flat, so that all the rows of atoms in one plane reverse together, and PET-MAD proposed the band's steps. A wall that moves row by row meets lower barriers. The values in r²SCAN, PBEsol, LDA and HSE06 are single points on the main method's structures, which tend to agree better than separate relaxations would. In one test such points' barriers in the LDA and HSE06 changed by 15 mJ/m² with the cell's length, or about a fifth of a typical 180° wall's. Our DFT code's energies are on a shifted 2×2×1 k-mesh, at a cutoff of 540 eV (510 in HSE06). Its search for lower electronic states was on for each of those points, which were closed shells, without spin.", "numerical_checks": "For 55 cases in AlN, GaN and ZnO, a cell of 1.5 or 2 times the area, with longer columns, changed 54 bindings by 0.012 eV on average (7% of their mean size, and 0.15 eV at most, though some under 0.04 eV rose by half or more), and one by 0.22 eV, or 46% (GaN's N vacancy with a charge of +3, which took another form in the wider cell). But the barrier through the defect, less the clean wall's, fell in 46 of the 47 that have one, on average by about 100% of its mean size, and in nine enough to change its sign. For three defects in PbTiO₃, at 2.25 times the area, those two changes were 27% and 87%. For six at HfO₂'s Pbca wall, at twice the area, they were 7% and 104%, and for a charged vacancy the second changed sign. At another of HfO₂'s (010) walls three bindings fell by 8 to 38%, most for a charged vacancy that had held the wall partway through a step. So barriers, and such bindings, hold only for the cell that is named. Other walls of fluorites, and the niobates, hadn't been compared so. In 16 cases VASP's bindings on the same structures differed by 4% on average. Three times as many shaken copies changed none of 15 defects in AlN, HfO₂ and PbTiO₃ by over 1 meV, but shakes can miss a lower form altogether. Only fluorites can have had such starts, and the method says if they did. ", "series": ["The 180° wall on (100), in PbTiO₃, a bulk crystal with a and b held at SrTiO₃'s measured lattice constant (doi:10.1007/s002690000103) and c relaxed, as in an epitaxial film, with a defect at (0.5, 0.5, 0) of the non-polar parent's cell, in a supercell of 405 sites, changing the defect", "The 180° wall on (100), in PbTiO₃, a bulk crystal with a and b held at SrTiO₃'s measured lattice constant (doi:10.1007/s002690000103) and c relaxed, as in an epitaxial film, with a vacancy of O, with a charge of +2, at (0.5, 0.5, 0) of the non-polar parent's cell, changing the cell's width"], "lab_check": "No measured barrier or binding energy was found, nor any directly measured wall energy, so those are unchecked. The check on walls' widths was missed. In the main method PbTiO₃'s 90° wall has a width 2ξ of 3.5 Å, against 10 to 15 Å imaged at room temperature (65 to 77% less), and its energy of 70 mJ/m² is 40% above an estimate from those images (both as quoted in arXiv:cond-mat/0109257). Its 180° wall on SrTiO₃'s lattice goes from −90% to +90% in 1.4 cells, against 2 to 3 (arXiv:2209.01912). BaTiO₃'s 90° wall couldn't be compared, since its unstrained tetragonal phase is unstable at 0 K. PbTiO₃'s c/a is 1.086 in the main method and 1.167 in plain r²SCAN, against 1.064 at room temperature (2 and 10% more; doi:10.1107/S2052520616005114). Fe paired with an oxygen vacancy pins walls more than Nb does, as the hardening of PZT suggests (PMC5458888).", "frame": "The wall lies in the xy plane, with the domain A above it and B below, and a step moves it upwards, so that B grows. From the non-polar parent, A's cations are shifted against its anions towards +x, and B's towards −x, and at a 90° wall both towards +z as well. A row is a line of atoms along x.", "meanings": "The binding energy is how far the lowest of the wall's places lies below the defect deep in the domain that it prefers. It's about zero or negative for a defect that repels the wall. The highest climb is the largest rise from any place to a later one as the wall passes, where steps beyond those calculated are taken to have the clean barrier.", "binding_energy_eV": {"r²SCAN+rVV10": 0.326, "r²SCAN": 0.333, "PBEsol": 0.295, "LDA": 0.324, "HSE06": 0.383}, "energy_deep_in_B_less_that_deep_in_A_eV": {"r²SCAN+rVV10": 0.001, "r²SCAN": 0.001, "PBEsol": 0.001, "LDA": 0.0, "HSE06": 0.0}, "clean_wall's_barrier_eV": {"r²SCAN+rVV10": 0.753, "r²SCAN": 0.783, "PBEsol": 0.756, "LDA": 0.849, "HSE06": 0.934}, "barrier_of_the_step_through_the_defect_upwards_and_downwards_eV": {"r²SCAN+rVV10": [0.479, 0.479], "r²SCAN": [0.498, 0.499], "PBEsol": [0.477, 0.477], "LDA": [0.533, 0.535], "HSE06": [0.605, 0.607]}, "highest_climb_to_pass_the_defect_upwards_and_downwards_eV": {"r²SCAN+rVV10": [1.08, 1.079], "r²SCAN": [1.117, 1.116], "PBEsol": [1.052, 1.051], "LDA": [1.173, 1.173], "HSE06": [1.317, 1.317]}, "agreement": "The methods agree on the sign of the defect's binding energy to the wall, and span 23% of the largest value. The methods agree on the sign of the barrier of the step through the defect, as the mean of its two directions, less the clean wall's, and span 16% of the largest value. The methods agree on the sign of the highest climb to pass the defect, in the harder direction, less the clean wall's barrier, and span 23% of the largest value.", "as_the_wall_passes": {"states": ["defect deep in A", "wall 5.9 Å below the defect", "top of band 1", "wall 1.9 Å below the defect", "top of band 2", "wall 2.0 Å above the defect", "top of band 3", "wall 5.9 Å above the defect", "defect deep in B"], "energies_eV": {"r²SCAN+rVV10": [0.0, -0.009, 0.658, -0.325, 0.153, -0.326, 0.657, -0.009, 0.001], "r²SCAN": [0.0, -0.009, 0.685, -0.332, 0.166, -0.333, 0.685, -0.009, 0.001], "PBEsol": [0.0, -0.007, 0.661, -0.295, 0.182, -0.295, 0.661, -0.007, 0.001], "LDA": [0.0, -0.005, 0.753, -0.322, 0.211, -0.324, 0.753, -0.005, 0.0], "HSE06": [0.0, -0.016, 0.826, -0.381, 0.224, -0.383, 0.826, -0.015, 0.0]}}, "in_r²SCAN+rVV10": {"clean_wall_energy_mJ_per_m2": 177, "single_domain": {"lattice_Å": {"a": 3.905, "c": 4.133}, "tensile_stress_GPa": {"a": 1.4, "c": 0.0}, "change_of_polarisation_as_the_wall_passes_by_Berry_phases_µC_per_cm2": 180.6}, "deep_in_A": {"a vacancy of O": {"distances_of_the_nearest_counter_ions_from_the_empty_site_Å": [2.32, 2.46, 2.86, 2.86, 2.86, 2.87]}, "furthest_move_of_a_host_atom": "Ti, by 0.55 Å"}, "deep_in_B": {"a vacancy of O": {"distances_of_the_nearest_counter_ions_from_the_empty_site_Å": [2.32, 2.46, 2.86, 2.86, 2.87, 2.87]}, "furthest_move_of_a_host_atom": "Ti, by 0.55 Å"}, "at_the_lowest_of_the_wall's_places": {"a vacancy of O": {"distances_of_the_nearest_counter_ions_from_the_empty_site_Å": [2.29, 2.51, 2.79, 2.85, 2.86, 2.89]}, "furthest_move_of_a_host_atom": "Ti, by 0.47 Å"}}, "from_the_last_filled_level_to_the_first_empty_one_on_the_k-mesh_deep_in_A_deep_in_B_and_at_the_lowest_place_eV": {"r²SCAN+rVV10": [2.45, 2.45, 2.42], "HSE06": [3.34, 3.34, 3.29], "with_the_walls_and_no_defect": {"r²SCAN+rVV10": 2.45, "HSE06": 3.34}}, "structure_in_r²SCAN+rVV10": {"about": "The atoms within 3.9 Å of the defect at the lowest of the wall's places, in Å from it.", "atoms": ["Ti 2.284 0.051 -0.018", "Ti -2.505 0.047 -0.022", "O 1.702 0.017 1.847", "O 1.910 -1.897 -0.027", "O 1.932 1.928 -0.038", "O -1.981 0.010 -1.934", "Pb 0.146 -1.927 2.007", "O -2.063 -1.889 -0.044", "O -2.055 1.908 -0.042", "O 2.050 0.005 -1.948", "Pb 0.149 2.046 1.983", "Pb -0.458 -1.966 -2.027", "Pb -0.456 2.035 -2.003", "O -2.261 -0.002 1.891", "O -0.241 0.014 3.851"]}, "run_times": ["r²SCAN+rVV10 relaxation of the unit cell in our DFT code, with starts or steps proposed by the learned potential PET-MAD, and its Berry phases, 2 runs (5 atoms): 31 to 37 s each on 8 vCPUs (AMD EPYC).", "r²SCAN+rVV10 relaxations and elastic bands of a clean wall in our DFT code, with starts or steps proposed by the learned potential PET-MAD (45 atoms): 1,074 s on 8 vCPUs (AMD EPYC).", "r²SCAN+rVV10 single points in our DFT code, with a search for lower electronic states (45 atoms): 263 s on 8 vCPUs (AMD EPYC).", "r²SCAN+rVV10 relaxations and elastic bands of the clean wall in the defect's cell, in our DFT code, with starts or steps proposed by the learned potential PET-MAD (405 atoms): 10,430 s on 60 vCPUs (Intel Xeon).", "r²SCAN+rVV10 relaxations of the defect with the wall at one place, in our DFT code, with starts or steps proposed by the learned potential PET-MAD, 6 runs (404 atoms): 755 to 1,203 s each on 32 vCPUs (AMD EPYC).", "r²SCAN+rVV10 relaxations in our DFT code, where the defect's forms at the wall's places differed, from each other's (404 atoms): 5,548 s on 32 vCPUs (AMD EPYC).", "r²SCAN+rVV10 elastic bands of one step of the wall, in our DFT code, with starts or steps proposed by the learned potential PET-MAD, 3 runs (404 atoms): 3,068 to 3,887 s each on 32 vCPUs (AMD EPYC).", "r²SCAN+rVV10 single points in our DFT code, with a search for lower electronic states, 2 runs (404 to 405 atoms): 2,430 to 6,528 s each on 32 vCPUs (AMD EPYC).", "r²SCAN single points in our DFT code, with a search for lower electronic states, 2 runs (404 to 405 atoms): 2,519 to 5,897 s each on 32 vCPUs (AMD EPYC).", "PBEsol single points in our DFT code, with a search for lower electronic states, 2 runs (404 to 405 atoms): 836 to 1,819 s each on 32 vCPUs (AMD EPYC).", "LDA single points in our DFT code, with a search for lower electronic states, 2 runs (404 to 405 atoms): 581 to 1,587 s each on 32 vCPUs (AMD EPYC).", "HSE06 single points in our DFT code, with a search for lower electronic states, 2 runs (404 to 405 atoms): 487 to 857 s each on one H200."]}